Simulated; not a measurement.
{"material": "amorphous In₇₆Zn₂₄ oxide", "family": "amorphous oxide semiconductors", "design": {"base": "In", "second": "Zn", "second_percent": 24, "third": null, "third_percent": 0, "fourth": null, "fourth_percent": 0}, "nominal_atomic_percent": {"In": 31.93, "O": 57.98, "Zn": 10.08}, "method": "One cell of this glass, which learned potentials quenched from the melt and DFT then relaxed. One cell's values scatter about the glass's. Springs kept the hot anions from pairing. So fast a quench leaves more disorder than a real glass has, and the composition may really crystallise or unmix. VASP then calculated the cells in r²SCAN+rVV10 at one k-point, without spin. A cell counts as relaxed if no force is over 0.15 eV/Å. A learned potential proposes how the ions follow a strain or a field, and directions in which it slides are pinned. That can leave one cell's modulus a fifth too high. The moduli are Voigt's averages, an upper bound. Neighbours are counted within 1.32 times the cation's usual distance to its three nearest anions, and their means are over the cations. The mean bond length averages each kind of bond's median. The formation energy is from the elements' crystals and molecules, whose runs had their own cutoff and k-meshes, with no correction. The electrons' responses are plain r²SCAN's. ε∞ is from our DFT code, by perturbation theory on a 3×3×3 mesh, with the cells as VASP had relaxed them. The ions' part of κ is VASP's, with Born charges from a finite field at one k-point. The spectrum is VASP's, of independent electrons on a 3×3×3 mesh, with the empty bands raised by HSE06's shift. Tauc's line is fitted where α is 30,000 to 200,000 per cm, and no gap is given where it ends well below the cells' lowest transitions. The index is at 633 nm, from our DFT code's ε∞, with that spectrum's dispersion.", "check_against_measurements": {"summary": "Against measurements on dense films and bulk glasses of oxides and oxynitrides, this method's mean error, and its root-mean-square error in a change, were: density 1% low and 5% (45 cases); Young's modulus 18% low and 21% (29 cases); index 1% high and 3% (34 cases); dielectric constant κ 3% low and 37% (76 cases); Tauc gap 13% low and 23% (31 cases, and 1 with no value). Over amorphous materials of all sorts, they were 1% high and 2% for 50 bond lengths, and 1% high and 13% for 53 coordination numbers. No formation energy or thermal conductivity was compared. Those cases had ε∞ from VASP's finite field at one k-point, so the index and κ with our DFT code's ε∞ haven't been compared with measurements.", "properties": {"density": {"bar": "met", "least_change_taken_as_resolved": "12%"}, "Young's modulus": {"bar": "missed, with an error in a change of 21% (23% among films), against a bar of 11% and 64% for predicting no change", "least_change_taken_as_resolved": "26%"}, "refractive index": {"bar": "missed, with an error in a change of 4.1% among films, against a bar of 3.5% and 19% for predicting no change", "least_change_taken_as_resolved": "7%"}, "dielectric constant κ": {"bar": "missed, with an error in a change of 37% (45% among films), against a bar of 15% and 90% for predicting no change", "least_change_taken_as_resolved": "57%"}, "mean bond length": {"bar": "missed, with an error in a change of 2.7% among films, against a bar of 2% and 22% for predicting no change", "least_change_taken_as_resolved": "4%"}, "mean coordination number": {"bar": "missed, with an error in a change of 13% (15% among films), against a bar of 10% and 69% for predicting no change", "least_change_taken_as_resolved": "17%"}}}, "atoms_in_the_cell": {"In": 32, "O": 58, "Zn": 10}, "density_g_per_cm3": 6.639, "youngs_modulus_gpa": 110.83, "mean_coordination": 5.333, "mean_bond_length_angstrom": 2.127, "formation_energy_ev_per_atom": -1.727, "static_dielectric_constant": 16.56, "refractive_index": 2.228, "bulk_modulus_gpa": 98.759, "shear_modulus_gpa": 42.206, "electronic_dielectric_constant": 4.577, "hse06_gap_between_levels_at_gamma_ev": 2.128, "failures": [], "structure_from_the_learned_potential": {"cubic_cell_side_angstrom": 10.994, "positions_angstrom": {"In": [[10.791, 8.523, 2.71], [4.288, 0.772, 3.626], [6.565, 0.098, 9.675], [3.574, 9.487, 9.151], [6.478, 7.792, 9.049], [0.698, 8.814, 6.528], [1.313, 3.396, 7.334], [9.479, 3.497, 5.548], [6.052, 3.84, 9.357], [3.552, 6.989, 7.184], [8.798, 5.942, 3.264], [0.261, 0.578, 3.546], [2.831, 5.103, 10.622], [6.091, 5.86, 0.886], [8.044, 8.55, 0.924], [6.535, 3.353, 3.686], [10.042, 0.594, 6.365], [8.699, 3.232, 1.109], [6.415, 1.837, 6.841], [5.788, 7.165, 3.922], [4.033, 4.117, 6.024], [6.827, 5.678, 6.68], [4.304, 8.466, 1.132], [1.199, 5.964, 5.083], [0.781, 8.236, 10.187], [2.573, 3.312, 2.928], [2.913, 9.007, 4.055], [9.619, 6.021, 10.486], [8.482, 8.444, 5.43], [0.527, 2.802, 10.713], [7.667, 0.22, 3.261], [3.571, 1.998, 9.597]], "O": [[5.093, 1.033, 10.764], [4.839, 8.497, 7.689], [4.259, 6.516, 0.158], [0.366, 10.363, 1.796], [6.901, 4.005, 0.294], [8.659, 3.874, 3.731], [7.237, 2.057, 2.132], [1.991, 8.263, 8.324], [10.209, 7.256, 8.903], [8.24, 10.545, 1.366], [3.022, 0.335, 8.428], [4.357, 3.658, 10.741], [8.826, 8.076, 3.149], [9.542, 5.167, 1.461], [9.753, 3.911, 10.121], [1.057, 6.216, 10.827], [2.607, 5.188, 7.15], [7.612, 6.791, 10.661], [10.447, 7.284, 5.828], [6.436, 5.334, 2.864], [2.202, 1.301, 3.063], [6.1, 3.683, 5.714], [2.736, 2.447, 6.112], [9.361, 10.785, 4.326], [0.243, 6.464, 3.259], [2.722, 4.718, 4.342], [2.308, 7.68, 5.624], [4.811, 2.868, 7.942], [8.491, 1.954, 6.56], [4.607, 2.723, 2.77], [1.649, 4.01, 1.226], [1.972, 3.574, 9.349], [6.099, 10.96, 7.604], [9.558, 9.629, 6.865], [6.206, 1.146, 4.52], [2.526, 9.16, 0.031], [5.77, 5.749, 8.547], [10.142, 7.946, 0.691], [3.872, 7.528, 3.048], [0.901, 9.536, 4.266], [10.213, 1.832, 1.053], [6.265, 7.866, 1.824], [6.547, 9.098, 4.74], [8.574, 4.602, 7.317], [10.935, 2.015, 5.028], [10.868, 2.012, 8.208], [0.044, 4.674, 6.279], [5.288, 9.16, 10.297], [1.85, 1.158, 10.691], [3.839, 10.479, 5.287], [10.724, 10.128, 9.783], [7.691, 6.478, 4.935], [7.334, 2.127, 9.06], [7.832, 9.444, 9.809], [4.96, 6.194, 5.735], [3.723, 10.217, 2.324], [7.782, 7.52, 7.4], [0.984, 10.827, 6.864]], "Zn": [[9.049, 2.93, 8.504], [9.311, 9.056, 8.68], [0.954, 0.369, 8.885], [2.202, 10.875, 1.129], [5.569, 2.456, 0.985], [9.995, 10.934, 0.474], [9.722, 6.214, 7.306], [2.752, 0.587, 6.488], [5.531, 9.738, 6.244], [0.554, 5.583, 1.624]]}}, "structure_relaxed_by_dft": {"cubic_cell_side_angstrom": 10.955, "positions_angstrom": {"In": [[10.746, 8.511, 2.719], [4.246, 0.785, 3.631], [6.551, 0.091, 9.665], [3.561, 9.472, 9.114], [6.447, 7.764, 9.018], [0.698, 8.795, 6.493], [1.318, 3.38, 7.312], [9.431, 3.498, 5.536], [6.06, 3.827, 9.323], [3.539, 6.973, 7.166], [8.759, 5.932, 3.237], [0.163, 0.671, 3.389], [2.826, 5.088, 10.556], [6.062, 5.813, 0.869], [8.019, 8.505, 0.905], [6.503, 3.33, 3.684], [10.032, 0.599, 6.28], [8.678, 3.189, 1.194], [6.393, 1.816, 6.813], [5.764, 7.145, 3.891], [4.034, 4.115, 6.004], [6.809, 5.669, 6.657], [4.289, 8.44, 1.121], [1.187, 5.952, 5.066], [0.769, 8.212, 10.155], [2.539, 3.298, 2.953], [2.874, 8.982, 4.024], [9.592, 5.963, 10.447], [8.467, 8.421, 5.405], [0.541, 2.782, 10.744], [7.55, 0.104, 3.295], [3.566, 2.0, 9.568]], "O": [[5.066, 1.023, 10.736], [4.823, 8.481, 7.656], [4.242, 6.501, 0.139], [0.373, 10.294, 1.752], [6.907, 3.96, 0.31], [8.628, 3.858, 3.703], [7.202, 1.998, 2.166], [1.976, 8.244, 8.295], [10.178, 7.212, 8.87], [8.184, 10.503, 1.367], [3.025, 0.355, 8.389], [4.365, 3.664, 10.703], [8.78, 8.065, 3.133], [9.518, 5.135, 1.461], [9.736, 3.83, 10.132], [1.051, 6.186, 10.771], [2.606, 5.167, 7.152], [7.588, 6.732, 10.605], [10.403, 7.26, 5.791], [6.411, 5.305, 2.852], [2.173, 1.287, 3.018], [6.106, 3.696, 5.709], [2.73, 2.448, 6.04], [9.323, 10.754, 4.279], [0.238, 6.456, 3.249], [2.714, 4.728, 4.335], [2.302, 7.66, 5.604], [4.8, 2.863, 7.908], [8.461, 1.931, 6.519], [4.576, 2.728, 2.782], [1.66, 4.003, 1.23], [1.96, 3.549, 9.324], [6.096, 10.903, 7.593], [9.526, 9.61, 6.822], [6.147, 1.151, 4.56], [2.515, 9.123, 0.03], [5.732, 5.733, 8.513], [10.105, 7.899, 0.693], [3.848, 7.499, 3.03], [0.881, 9.539, 4.252], [10.232, 1.801, 1.219], [6.244, 7.832, 1.813], [6.558, 9.14, 4.658], [8.534, 4.579, 7.324], [10.886, 2.052, 4.941], [10.829, 1.997, 8.132], [0.039, 4.667, 6.274], [5.277, 9.137, 10.262], [1.839, 1.15, 10.654], [3.827, 10.425, 5.269], [10.667, 10.097, 9.736], [7.656, 6.471, 4.909], [7.314, 2.095, 9.04], [7.815, 9.398, 9.784], [4.945, 6.197, 5.707], [3.739, 10.186, 2.316], [7.747, 7.523, 7.366], [0.987, 10.799, 6.837]], "Zn": [[9.033, 2.879, 8.488], [9.26, 9.006, 8.618], [0.945, 0.37, 8.844], [2.211, 10.848, 1.138], [5.552, 2.441, 0.999], [9.94, 10.875, 0.466], [9.718, 6.171, 7.28], [2.749, 0.589, 6.453], [5.523, 9.712, 6.207], [0.573, 5.581, 1.623]]}}, "run_times": ["melt and quench on the learned potential PET-MAD-S 1.6, 2 runs (100 atoms): 2,387 to 3,809 s each on 16 vCPUs (Intel Xeon).", "r²SCAN response to a field in our DFT code, 4 runs (100 atoms): 30 to 35 s each on one H100."]}